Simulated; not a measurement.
{"formula": "Sr2AlGeP", "space_group": "P2_1/m", "property": "point defect", "of": {"defect": "Sr vacancy", "site": ["Sr", "2e", 0.176, 0.25, 0.4004]}, "method": {"name": "DD-RSH-CAM supercell at one k-point, with the atoms held where r²SCAN+rVV10 left them after a search in PBEsol, and corrected for its size", "program": "VASP 6.6.1, with our DFT code for the band gap and the permittivities, and pydefect 0.10.1 for the correction"}, "notes": ["Charges from +2 to −2 were calculated, in a supercell of 50 atoms whose images lie 10.9 Å apart. There, at one mean-value k-point, away from Γ, VASP relaxed 22 defect structures with PBEsol, and then, with r²SCAN+rVV10, the best at each charge that the defect held. A relaxation stops, often at its first step in the second functional, once it is predicted to gain under 4 meV more in the first or 8 meV in the second, and that gain is counted. One that runs out of steps may have up to 50 meV left. The size correction (after Kumagai and Oba) uses a static permittivity of 17 to 22 by axis. Of two sites it is on the one that is lowest at a charge of −2, by 0.22 eV in PBEsol. Its other charges were started only there, and on another site its levels may differ.", "At a charge of 0 or above, the vacancy's holes can bond the anions around it in many ways. So further starting structures brought those anions together, or moved one towards the empty site. The most promising new structures, if any, were also relaxed in r²SCAN+rVV10, and count where it finds them clearly lower. A still lower one isn't ruled out.", "Only the nearest neighbours are listed, so longer bonds may be left out."], "caution": "The crystal's structure or ground state is in some doubt; see the notes after the results.", "structure": {"cell": {"a": 7.521, "b": 4.246, "c": 9.296, "beta": 107.16}, "sites": [["Sr", "2e", 0.176, 0.25, 0.4004], ["Sr", "2e", 0.2295, 0.25, 0.9625], ["Al", "2e", 0.5078, 0.25, 0.7311], ["Ge", "2e", 0.6812, 0.25, 0.3031], ["P", "2e", 0.8235, 0.25, 0.8238]], "relaxed_in": "r²SCAN+rVV10", "starting_structure": "a calculated one from the Alexandria database"}, "values": {"host_band_gap_eV": 0.67, "stable_charges": [0, -2], "transition_levels": [{"charges": "0/-2", "above_valence_band_eV": 0.28, "below_conduction_band_eV": 0.38}]}, "ground_state": {"method": "r²SCAN+rVV10", "program": "our DFT code", "energy_above_hull_meV_per_atom": 47, "magnetic_order": "none"}, "notes_on_the_results": {"notes": ["VASP then ran DD-RSH-CAM on three of the defect's structures and on the perfect cell, with the atoms held. Those are the states that were stable in r²SCAN or might become so, and the hybrid hasn't tested any other charge. The valence-band top is the perfect cell's highest level, moved by r²SCAN's step from its k-point to the true top, and the gap of 0.7 eV is DD-RSH-CAM's by our DFT code. DD-RSH-CAM's share of exact exchange falls from 100% at short range to 8% at long range, which is the inverse of the crystal's electronic permittivity, and is half way between at 0.4 Å.", "As the Fermi level rises through the gap, the defect's charge goes from 0 to −2. (0/−2) lies 0.28 eV above the valence-band top and 0.38 eV below the conduction-band bottom. It takes more than one electron at once (negative U), and there the charge −1 lies 0.25 eV higher by a hydrogen-like estimate. No positive state was found to be stable in the gap (though the crossing (+2/0) lies only 0.12 eV inside the valence band).", "Counting from the valence-band top, the study from r²SCAN+rVV10's energies, in HSE06's gap of 0.7 eV, has (0/−2) at 0.20 eV. That puts (0/−2) 0.49 eV below HSE06's conduction-band bottom.", "At a charge of −2, its 2 nearest P (at first 2.98 Å away) move about 0.05 Å outwards, its nearest Al (at first 3.34 Å away) moves about 0.15 Å inwards, and its 3 nearest Ge (at first 3.39 to 3.56 Å away) move about 0.15 Å outwards. At a charge of 0, one P atom nearby moves 1.1 Å towards the site, and then has 1 P at 2.26 Å and 1 Al at 2.34 Å, while one other P atom moves 1.0 Å towards the site.", "The remaining notes are on the crystal's structure and ground state.", "In r²SCAN+rVV10, a gap as narrow as this crystal's is often half the real one, or less."], "on_the_method": {"known_error": "This sort of defect wasn't checked systematically, but donors' levels deeper than 0.1 eV were 0.4 eV from measured ones on average, and anion vacancies' 0.2 eV."}}, "run_times": {"this_property": ["Our DFT code, r²SCAN DFPT permittivity and Born charges with their ground state (10 atoms, 84 k-points, 360-point k-mesh for the density and further k-points of its own for the field's response): 1.8 min on 16 vCPUs (AMD EPYC).", "Our DFT code, RPA@r²SCAN dielectric matrix at one q-point with its ground state (10 atoms, 2 k-points, 1,183 empty bands, 150 eV screening cutoff): 32 s on 16 vCPUs (Intel Xeon).", "Our DFT code, DD-RSH-CAM single point (10 atoms, 48 k-points): 79 s on 16 vCPUs (Intel Xeon).", "Our DFT code, DD-RSH-CAM's screened stand-in single point with band energies (10 atoms, 48 k-points, bands at 4 k-points): 5.2 min on 16 vCPUs (Intel Xeon).", "Our DFT code, r²SCAN single point, 2 runs (10 atoms): 9 s (36 k-points) and 24 s (144 k-points) on 4 vCPUs (AMD EPYC).", "Our DFT code, r²SCAN single point with band energies (10 atoms, 84 k-points, bands at 142 k-points): 16 s on 16 vCPUs (AMD EPYC).", "Our DFT code, r²SCAN single point with band energies, 3 runs (10 atoms, 84 k-points): from 18 s to 19 s (both of those: bands at 30 k-points) on 4 vCPUs (AMD EPYC), summing to 55 s.", "Our DFT code, HSE06 single point with band energies (10 atoms, 48 k-points, bands at 4 k-points): 1.9 min on 16 vCPUs (Intel Xeon).", "Our DFT code, r²SCAN single point with band energies (10 atoms, 72 k-points, bands at 4 k-points): 12 s on 4 vCPUs (Intel Xeon).", "Our DFT code, r²SCAN DFPT Γ-point phonons, permittivity and Born charges with their ground state (10 atoms, 84 k-points, 360-point k-mesh for the density and further k-points of its own for the field's response): 4.4 min on 16 vCPUs (Intel Xeon).", "pydefect, finite-size charge corrections, 22 runs: 2 to 4 s each on 4 vCPUs, summing to 55 s.", "Its runs, timed or not, include those on the perfect crystal, and the semilocal search for the defect's structures."]}}